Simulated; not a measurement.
{"step": "COH* → CO* + H*", "face": "Rh(111)", "about": "Part of a network of reactions for the thermal atomic layer deposition of Rh on itself. The slab was cut from the crystal at rev-vdW-DF2's lattice (a = 3.811 Å), and is 6.6 Å thick, with its lowest 50% of atoms held. In rev-vdW-DF2's tests of this slab with Cl, CO and an adatom, a finer k-mesh than the energies' moved an energy of adsorption by up to 0.01 eV (0.6%), a wider cell (where the site was the same) by 0.04 eV (2.1%), and more held layers by 0.06 eV (3.0%), where the percentages are of those energies' mean size. The clean slab has no moment in rev-vdW-DF2, but r²SCAN+rVV10 has a magnetic state that is 3 meV an atom lower, which isn't used.", "method": "Plane-wave PAW DFT in our DFT code. rev-vdW-DF2 made the structures and vibrations, from starts that learned potentials proposed, and r²SCAN+rVV10, optB88-vdW and RPBE are single points on those structures. optB88-vdW is close kin to rev-vdW-DF2, so their agreement shows little, and RPBE has no dispersion, so it binds large fragments too weakly. A star marks what is adsorbed. Each fragment is alone in its cell on a clean face, where a film that grows is crowded and rough. Energies are electronic, with no zero-point energy unless they say so. The slab is Rh64, with its lowest 32 atoms held, in a cell of 1.01 nm² by 22.5 Å, with a dipole correction. Its k-mesh is 2×2 shifted for structures and 3×3 shifted for energies, which are extrapolated from a Gaussian smearing of 0.2 eV. Each energy had a search for lower electronic states. rev-vdW-DF2's also tested for a magnet, and the other methods have spin only where it found one. Wavenumbers are with the slab held still, so by the reduced mass the stretch of a bond to one of its atoms is too low, by up to about half where that atom is much the lighter. Reactants and products are each at their lowest found, and apart, from runs that aren't among those timed here. Atoms count as bonded within 1.22 times the sum of their covalent radii plus 0.1 Å, and hollows of different stacking aren't told apart.", "search": "The learned potential PET-MAD began 18 scans and 40 guesses with the bonds half made, and refined the lowest, which it also tried at 24 other places. Another learned potential climbed from 32 copies of the lowest tops. DFT tried 4 of the lowest paths, and a lower one may exist. Moves between sites and conformers are taken to be faster than the step. One calculator jumped between all these structures, which is the likely cause of any warning on its trajectory's energy.", "known_errors": ["Against 15 barriers of small molecules on Ru, Rh, Ir and NiAl, derived from measurements (three are those of functionals that match molecular beams, one of them RPBE), the mean absolute error was 0.41 eV (46% of the mean size) in rev-vdW-DF2, 0.50 (55%) in r²SCAN+rVV10, 0.35 (39%) in optB88-vdW and 0.16 (18%) in RPBE. On average rev-vdW-DF2 put the 7 from the gas 0.56 eV (77%) too low, the 5 splittings on the surface 0.29 eV (31%) too low and the 3 recombinations 0.28 eV (22%) too high. In rev-vdW-DF2, 29 differences between them of over 0.2 eV (0.87 on average) were 58% off, and 86% had the right sign. So rev-vdW-DF2 missed our pass mark (0.2 eV and 25%, with differences under 50% off and 85% right in sign). RPBE met it. Trends between faces are barely tested. No measured case had a halogen, a precursor or a large ligand, or was on Mo or a silicide.", "A random 162 steps were searched again on PET-MAD alone, about three times as hard and from another seed. In rev-vdW-DF2 its top was over 0.1 eV lower (about 14% of a typical barrier) in 24, and that much higher in 11. Only 10 of the lower ones were converged saddles that lead to the products, and those were at most 0.5 eV lower.", "As a test of the program alone, VASP made r²SCAN+rVV10 single points on the same structures for 1099 steps of smaller fragments without spin. Its barriers differed from our DFT code's by a mean 0.004 eV (0.6% of their mean size), and by at most 0.03."], "outcome": "The top is a saddle that was converged on DFT's forces, with a negative curvature along its mode. DFT relaxations from its two sides gave the structures before and after it. Those could stop at 0.05 eV/Å, so either may be a shelf and no true minimum.", "top_above_the_reactants_eV": {"rev-vdW-DF2": 0.99, "r²SCAN+rVV10": 1.05, "optB88-vdW": 1.02, "RPBE": 1.05, "range": "0.06 eV, 6% of their mean size (0.06 eV without RPBE)"}, "reaction_energy_eV": {"rev-vdW-DF2": -0.71, "r²SCAN+rVV10": -0.77, "optB88-vdW": -0.72, "RPBE": -0.72, "range": "0.06 eV, 8% of their mean size (0.06 eV without RPBE)", "signs": "agree"}, "rates": {"about": "By transition-state theory, at kT/h over the highest in free energy of the top and the two sides, with no tunnelling, diffusion or count of equivalent paths. Where two fragments meet, a constant is per site, and is to be multiplied by both coverages. The adsorbate's atoms vibrate harmonically on a rigid slab, with imaginary modes and those under 50 cm⁻¹ raised to that, which understates the entropy of what is loosely bound.", "°C": [200, 300, 400], "forward": {"rev-vdW-DF2_zero_point_change_to_the_top_eV": -0.17, "rev-vdW-DF2_prefactor_over_the_top_at_300_°C_per_s": "3.0e+12", "log10_rate_constant_per_s": {"rev-vdW-DF2": [3.8, 5.3, 6.4], "r²SCAN+rVV10": [3.1, 4.8, 6.0], "optB88-vdW": [3.5, 5.1, 6.2], "RPBE": [3.1, 4.8, 6.0], "range": [0.7, 0.5, 0.4], "range_without_RPBE": [0.7, 0.5, 0.4]}}, "backward": {"rev-vdW-DF2_zero_point_change_to_the_top_eV": -0.05, "rev-vdW-DF2_prefactor_over_the_top_at_300_°C_per_s": "6.3e+12", "log10_rate_constant_per_s": {"rev-vdW-DF2": [-4.8, -1.7, 0.5], "r²SCAN+rVV10": [-6.1, -2.7, -0.4], "optB88-vdW": [-5.2, -2.0, 0.2], "RPBE": [-5.6, -2.4, -0.1], "range": [1.3, 1.0, 0.9], "range_without_RPBE": [1.3, 1.0, 0.9]}}}, "in_rev-vdW-DF2": {"apart": {"COH*": "C to 3 Rh", "CO*": "C to 3 Rh", "H*": "H to 3 Rh"}, "along_the_path": {"before": {"eV_against_the_top_on_the_structures_mesh": -0.98, "parting_O2–H3_Å": 0.98, "bonded": "C to 3 Rh"}, "top": {"eV_against_the_top_on_the_structures_mesh": 0.0, "parting_O2–H3_Å": 1.34, "bonded": "C to 3 Rh; H to 1 Rh"}, "after": {"eV_against_the_top_on_the_structures_mesh": -1.71, "parting_O2–H3_Å": 3.61, "bonded": "C to 3 Rh; H to 3 Rh"}}, "at_the_top": {"bonds_to_the_slab_Å": {"C1–Rh(s)": [1.99, 2.0, 2.03], "H3–Rh(s)": [1.81]}, "own_bonds_Å": {"C1–O2": 1.27}, "bader_charge_e": -0.21, "bader_charges_e": {"C1": 0.49, "O2": -0.99, "H3": 0.3}, "work_function_eV": {"clean": 5.43, "with_it": 5.6}, "d_band_centre_of_the_bonded_atoms_when_clean_eV": -1.77, "largest_move_of_a_slab_atom_Å": 0.12, "wavenumbers_cm-1": "1600i 144 210 342 377 424 526 1283 1457", "structure_Å": "C1 0.00 0.00 1.28; O2 -0.41 -0.22 2.46; H3 -1.47 -0.80 1.90; Rh(s) -1.43 -0.81 0.09; Rh(s) 1.37 -0.81 0.09; Rh(s) -0.02 1.60 0.08"}}, "run_times": ["a search for a fragment's poses with the learned potential PET-MAD (67 atoms): 101 s on 16 vCPUs (AMD EPYC).", "a search for a step's saddles with the learned potential PET-MAD (67 atoms): 310 s on 16 vCPUs (AMD EPYC).", "rev-vdW-DF2 search for a saddle and its ends in our DFT code, with the learned potential PET-MAD choosing the steps, 2 runs (67 atoms): 507 to 508 s each on 16 vCPUs (AMD EPYC).", "rev-vdW-DF2 relaxation of a slab in our DFT code (64 atoms): 27 s on 16 vCPUs (AMD EPYC).", "rev-vdW-DF2 single point on a slab in our DFT code, with a search for lower electronic states, 3 runs (64 to 67 atoms): 21 to 254 s each on 16 vCPUs (AMD EPYC).", "r²SCAN+rVV10 single point on a slab in our DFT code, with a search for lower electronic states, 2 runs (64 to 67 atoms): 103 to 111 s each on 16 vCPUs (AMD EPYC).", "optB88-vdW single point on a slab in our DFT code, with a search for lower electronic states, 2 runs (64 to 67 atoms): 43 to 45 s each on 16 vCPUs (AMD EPYC).", "RPBE single point on a slab in our DFT code, with a search for lower electronic states, 2 runs (64 to 67 atoms): 26 to 42 s each on 16 vCPUs (AMD EPYC).", "searches for saddles and their ends with a learned potential, and not DFT (67 atoms): 11 s on one shared H100.", "rev-vdW-DF2 force constants of an adsorbate by finite differences in our DFT code (67 atoms): 163 s on 16 vCPUs (AMD EPYC)."]}